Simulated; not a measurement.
{"material": "amorphous Hf₆₉Sc₁₆Ti₁₅ oxide", "nominal_atomic_percent": {"Hf": 23.63, "O": 65.75, "Sc": 5.48, "Ti": 5.14}, "how_its_cells_were_made": "The learned potential PET-MAD-S 1.6 cooled 6 melts of about 102 atoms (starting temperature 4100 to 4500 K) at 94 to 300 K/ps, with its pressure corrected to DFT's, to 45% of their starting temperature, and then to 300 K in a few ps. VASP, in r²SCAN+rVV10 without spin, then relaxed each glass's atoms and volume at 0 K. Springs kept the hot anions from pairing. So fast a quench leaves more disorder than a real glass has, and the composition may really crystallise or unmix.", "cell": "Number 5 of 6. One cell's values scatter about the glass's.", "atoms_in_the_cell": {"Hf": 24, "O": 67, "Sc": 6, "Ti": 5}, "structure": {"method": "A learned potential's quench, last relaxed in r²SCAN+rVV10 by our DFT code.", "cubic_cell_side_angstrom": 10.732, "positions_angstrom": {"Hf": [[3.48, 6.09, 8.52], [7.49, 8.85, 6.13], [10.7, 8.63, 7.85], [1.01, 5.55, 6.41], [6.7, 1.84, 0.52], [1.72, 9.16, 2.92], [6.47, 5.58, 5.79], [6.91, 0.65, 3.92], [9.05, 3.85, 4.5], [9.59, 0.12, 1.06], [4.9, 3.87, 2.96], [7.53, 6.12, 2.53], [1.62, 2.01, 1.69], [1.82, 5.99, 1.74], [3.73, 3.66, 6.46], [9.86, 7.66, 0.28], [10.04, 7.39, 4.29], [1.51, 4.13, 9.82], [8.89, 3.58, 8.05], [6.61, 9.4, 1.08], [7.21, 6.79, 9.24], [2.12, 9.22, 10.43], [10.01, 0.51, 4.54], [9.5, 4.36, 0.74]], "O": [[6.15, 0.05, 10.43], [8.24, 6.09, 0.45], [3.03, 5.85, 6.56], [0.11, 9.3, 4.18], [7.69, 0.38, 1.86], [6.46, 9.91, 7.76], [8.05, 4.22, 6.26], [0.32, 9.3, 1.13], [6.0, 8.14, 10.29], [2.53, 0.0, 1.73], [2.71, 1.74, 6.59], [5.15, 2.67, 10.34], [7.63, 4.88, 8.89], [3.36, 3.93, 8.58], [7.22, 0.88, 6.15], [0.19, 5.97, 0.49], [9.69, 1.7, 7.67], [5.26, 4.94, 7.26], [1.08, 7.14, 3.19], [10.54, 7.23, 6.42], [0.68, 8.04, 9.65], [10.2, 3.82, 9.63], [9.19, 7.32, 2.47], [9.09, 9.64, 7.11], [0.36, 1.29, 0.22], [3.59, 5.33, 2.38], [2.61, 7.87, 1.18], [10.56, 2.5, 4.9], [1.9, 3.83, 5.65], [1.36, 2.35, 8.58], [1.41, 5.68, 8.45], [6.01, 4.99, 1.59], [8.39, 1.95, 3.99], [9.16, 0.24, 9.8], [10.72, 0.87, 2.69], [5.5, 10.1, 2.7], [8.5, 9.09, 0.74], [5.05, 1.21, 4.79], [1.69, 8.93, 6.76], [6.05, 7.62, 2.16], [4.02, 10.29, 7.18], [5.82, 2.09, 2.39], [3.44, 8.04, 9.21], [7.41, 2.33, 8.9], [6.85, 7.18, 7.27], [8.51, 2.63, 0.73], [2.53, 10.58, 4.36], [3.44, 8.38, 3.61], [3.22, 2.55, 2.85], [8.34, 10.0, 4.41], [5.03, 2.18, 7.55], [4.9, 4.07, 4.91], [0.58, 0.51, 6.13], [2.58, 2.6, 0.07], [2.85, 5.57, 10.62], [0.81, 3.88, 1.41], [9.04, 4.62, 2.62], [10.61, 4.03, 7.05], [10.43, 5.39, 4.7], [3.48, 10.64, 9.86], [5.86, 9.5, 5.15], [7.08, 4.75, 3.98], [9.01, 7.68, 9.12], [0.97, 10.33, 8.82], [8.03, 7.21, 4.9], [5.29, 5.77, 9.66], [5.39, 6.8, 4.68]], "Sc": [[3.95, 0.68, 3.12], [3.51, 1.84, 9.21], [4.7, 6.32, 0.78], [4.9, 9.51, 9.0], [5.84, 3.79, 8.86], [8.0, 0.5, 8.14]], "Ti": [[2.36, 10.48, 6.21], [0.07, 1.09, 9.14], [5.15, 8.33, 3.81], [5.41, 0.65, 6.51], [0.88, 2.41, 6.48]]}}, "density": {"method": "The volume that VASP's r²SCAN+rVV10 gave after the learned potential's quench.", "known_error": "It was 4% from the measured density (root mean square) in 45 oxide glasses and dense films.", "g_per_cm3": 7.88}, "thermal_conductivity": {"method": "Calculated by the harmonic theory of Allen and Feldman, in r²SCAN+rVV10 without spin, by our plane-wave PAW DFT code. That relaxed the cell's atoms again at its volume, to 0.003 eV/Å, and found its force constants by perturbation theory, at 500 eV and Γ. They were interpolated to 4×4×4 wavevectors, with the long-ranged forces of the Born charges. A mode's diffusivity sums its couplings to the others by the heat flux, and we gave that sum's delta function a Gaussian's standard deviation of 1.1 meV, which is four spacings of the lower half of the modes. The modes have Bose–Einstein statistics, and the structure is frozen at every temperature. Anharmonicity, the long free paths of sound waves, any electrons' heat and a film's interfaces are left out.", "known_error": "It usually reads low, and it failed its check on films. For about 55 bulk oxide glasses at room temperature, it gave a median 0.8 of the measured value, and 0.65 to 1.1 for eight in ten. About a quarter of those were measured as diffusivities, which we multiplied by our own heat capacities. For 19 oxide and nitride films the median was 0.8 too, but that range was 0.5 to 1.6, and it predicted the changes between one laboratory's films no better than assuming none. In–Zn and In–Ga–Zn oxides read 0.45 to 0.75, and no oxide of Hf or Zr could be checked. Other temperatures are nearly unchecked, and the cold values can be much lower still, as Si₃N₄'s was at 100 K.", "at_300_k_w_per_m_k": 0.905, "along_x_y_and_z_at_300_k_w_per_m_k": [0.957, 0.905, 0.852], "by_temperature_w_per_m_k": {"100 K": 0.429, "150 K": 0.606, "200 K": 0.739, "250 K": 0.836, "300 K": 0.905, "400 K": 0.99, "500 K": 1.04, "600 K": 1.07}}, "dielectric_response": {"method": "Perturbation theory in r²SCAN+rVV10 by our DFT code, on a shifted 2×2×2 mesh, with the ions' part from the harmonic modes at Γ. One soft mode can dominate that part in a cell.", "known_error": "These weren't themselves checked against measurements. In 356 oxide cells both constants were a median 2% above those of a method in VASP, whose static constant erred by about 25% against measured oxides. That one was 1.6 to 1.8 times too high for five of nine films with much La or Zr, and only 0.4 to 0.6 of the four highest measured constants, those of Nb₂O₅, SrTa₂O₆, LaLuO₃ and a bismuth borate.", "electronic_dielectric_constant": 4.49, "static_dielectric_constant": 22.1, "mean_born_charges_e": {"Hf": 5.07, "O": -2.5, "Sc": 3.9, "Ti": 4.52}}, "notes_on_the_results": {"remarks": ["2 of the 6 melts showed Bragg peaks at first, and ended amorphous only when cooled again, faster."]}, "run_times": ["r²SCAN+rVV10 relaxation, perturbation theory with a field and Allen–Feldman sums in our DFT code (102 atoms): 813 s on 16 vCPUs (AMD EPYC)."]}